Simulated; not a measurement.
{"formula": "CaBiO2Br", "space_group": "P2_1/m", "property": "band gap", "method": {"name": "HSE06, without phonons or spin–orbit coupling, but for the values that name the coupling", "program": "dft", "known_error": "In our tests on 56 compounds of Tl, Pb or Bi, HSE06 without spin–orbit coupling missed the measured gap by 0.5 eV on average, and was usually too wide."}, "notes": ["HSE06's band edges were sought on its k-mesh, at points where the ground state's bands lie at or near their edges, and where its own levels pointed to a narrower gap. So a place that symmetry doesn't fix is usually taken from those bands, and is only rough.", "The change that spin–orbit coupling makes to the gap is from HSE06 made self-consistent with it.", "In our tests on 16 gaps under 4 eV, HSE06 with the coupling was 0.2 eV narrower than measured on average, and it can be 1 eV narrower in an ionic crystal.", "Coordinates of k are in the reciprocal axes of the conventional cell."], "structure": {"cell": {"a": 6.757, "b": 4.131, "c": 7.803, "beta": 104.6}, "sites": [["Ca", "2e", 0.1619, 0.25, 0.4187], ["Bi", "2e", 0.1665, 0.25, 0.9055], ["O", "2e", 0.9761, 0.25, 0.1004], ["O", "2e", 0.9899, 0.25, 0.6432], ["Br", "2e", 0.5558, 0.25, 0.3074]], "relaxed_in": "r²SCAN", "starting_structure": "a calculated one, made by putting other elements into a structure from the Materials Project or the Crystallography Open Database and relaxing it with the learned potential PET-OMat"}, "values": {"band_gap_eV": 4.51, "gap_type": "indirect", "valence_top_at": "near k = (0.29, 0, 0.29)", "conduction_bottom_at": "near k = (0.5, 0.37, −0.5)", "least_direct_gap_eV": 4.87, "least_direct_gap_at": "near k = (0.31, 0, 0.19)", "band_gap_with_spin_orbit_eV": 4.19, "least_direct_gap_with_spin_orbit_eV": 4.53}, "ground_state": {"method": "r²SCAN", "program": "dft", "energy_above_hull_meV_per_atom": 0, "band_gap_eV": 3.92, "band_gap_with_spin_orbit_eV": 3.58, "magnetic_order": "none"}, "run_times": {"this_property": ["HSE06 single point with band energies, 2 runs (10 atoms): 6 s (24 k-points, bands at 4 k-points) and 10 s (45 k-points, bands at 11 k-points) on 16 vCPUs (AMD EPYC).", "HSE06+SOC single point with band energies (10 atoms, 24 k-points, bands at 4 k-points): 40 s on 16 vCPUs (AMD EPYC).", "Together these used 15 vCPU-minutes."]}}